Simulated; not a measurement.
{"formula": "SrBi2O4", "space_group": "I4_1", "property": "band gap", "method": {"name": "HSE06, without phonons or spin–orbit coupling, but for the values that name the coupling", "program": "dft", "known_error": "In our tests on 56 compounds of Tl, Pb or Bi, HSE06 without spin–orbit coupling missed the measured gap by 0.5 eV on average, and was usually too wide."}, "notes": ["HSE06's band edges were sought on its k-mesh, at points where the ground state's bands lie at or near their edges, and where its own levels pointed to a narrower gap. So a place that symmetry doesn't fix is usually taken from those bands, and is only rough.", "The change that spin–orbit coupling makes to the gap is from HSE06 made self-consistent with it.", "In our tests on 16 gaps under 4 eV, HSE06 with the coupling was 0.2 eV narrower than measured on average, and it can be 1 eV narrower in an ionic crystal.", "Coordinates of k are in the reciprocal axes of the conventional cell."], "caution": "The crystal's structure or ground state is in some doubt; see the notes after the results.", "structure": {"cell": {"a": 6.901, "c": 11.013}, "sites": [["Sr", "4a", 0, 0, 0], ["Bi", "8b", 0.0454, 0.2527, 0.621], ["O", "8b", -0.0065, 0.295, 0.862], ["O", "8b", 0.142, 0.3278, 0.4376]], "relaxed_in": "r²SCAN", "starting_structure": "a calculated one from the Alexandria database"}, "values": {"band_gap_eV": 3.5, "gap_type": "indirect, but nearly direct", "valence_top_at": "near k = (0.09, 0.39, 0)", "conduction_bottom_at": "zone-boundary point k = (0.5, 0, 0.5)", "least_direct_gap_eV": 3.53, "least_direct_gap_at": "zone-boundary point k = (0.5, 0, 0.5)", "band_gap_with_spin_orbit_eV": 3.32, "gap_type_with_spin_orbit": "indirect", "least_direct_gap_with_spin_orbit_eV": 3.35}, "ground_state": {"method": "r²SCAN", "program": "dft", "energy_above_hull_meV_per_atom": 113, "band_gap_eV": 2.82, "band_gap_with_spin_orbit_eV": 2.66, "magnetic_order": "none"}, "notes_on_the_results": {"notes": ["The remaining notes are on the crystal's structure and ground state.", "The crystal's relaxation moved far from the starting structure.", "The crystal lies 113 meV per atom above another structure of this formula, one from the Materials Project in space group C2/m."]}, "run_times": {"this_property": ["HSE06 single point with band energies, 2 runs (14 atoms): 25 s (16 k-points, bands at 4 k-points) and 42 s (32 k-points, bands at 3 k-points) on 16 vCPUs (AMD EPYC).", "HSE06+SOC single point with band energies (14 atoms, 16 k-points, bands at 4 k-points): 3.4 min on 16 vCPUs (AMD EPYC).", "Together these used 72 vCPU-minutes."]}}